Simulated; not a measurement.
{"subject": "Si with Cd on 0.781% of the Si sites (3.9×10²⁰ cm⁻³)", "series": ["Dopants on 0.781% of the Si sites of Si (3.9×10²⁰ cm⁻³)", "Cd in Si"], "host": {"name": "Si", "space_group": "Fd-3m", "conventional_vectors_ang": {"a": [5.444, 0.0, 0.0], "b": [0.0, 5.444, 0.0], "c": [0.0, 0.0, 5.444]}, "about": "Its lattice was relaxed beforehand in our DFT code, with r²SCAN.", "conduction_edge_at": "0.83 of the way from Γ to X", "valence_edge_at": "Γ"}, "cell": {"about": "One neutral dopant in a periodic cell with the undoped lattice, so the dopants form an ordered array, all of them substitutional, with no pairs, clusters or compensating defects. It doesn't show whether so much can be dissolved, or how much of it would be active in a real sample. In particular, one neutral dopant can't form a negative DX centre by taking another's electron.", "formula": "Si127Cd", "nearest_dopants_apart_ang": 15.4, "vectors_ang": [[0.0, 10.889, 10.889], [10.889, 0.0, 10.889], [10.889, 10.889, 0.0]]}, "structure": {"method": "r²SCAN in VASP 6.6.1 (our patched build), on a k-mesh of 3×3×3, through Γ, with our own optimiser. PBEsol first relaxed 6 starts with no symmetry in a cell of 64 atoms: the dopant on its site, with its neighbours moved out or in, with a bond broken in either of two ways, and shaken. r²SCAN then relaxed the lowest few there, each with the symmetry that it nearly had, and the best once more with no symmetry and a bond stretched. The lowest, and up to three others that might be lower at this concentration, were then relaxed in this cell. A form with less symmetry is taken only if it's lower by about 0.03 eV. In r²SCAN, a dopant whose valence differs from the replaced atom's began with a moment, and unless one is given lost it, or was lower without it. A hybrid's own relaxation, which wasn't run, might trap a carrier that this leaves free.", "site": "Si site, beside 4 Si", "point_group": "-43m", "keeps_the_site's_symmetry": true, "dopant's_move_ang": 0.0, "bonds_ang": ["Si 2.515", "Si 2.515", "Si 2.515", "Si 2.515"], "the_replaced_atom's_bonds_ang": ["Si 2.357", "Si 2.357", "Si 2.357", "Si 2.357"], "atoms_near_the_dopant_ang": ["Cd 0.000 0.000 0.000", "Si -1.452 1.452 1.452", "Si 1.452 -1.452 1.452", "Si -1.452 -1.452 -1.452", "Si 1.452 1.452 -1.452", "Si 2.739 2.739 -0.003", "Si -2.739 -2.739 -0.003", "Si 2.739 -0.003 2.739", "Si 0.003 -2.739 2.739", "Si -2.739 -0.003 -2.739", "Si 0.003 2.739 -2.739", "Si -0.003 2.739 2.739", "Si -2.739 0.003 2.739", "Si -2.739 2.739 0.003", "Si -0.003 -2.739 -2.739", "Si 2.739 0.003 -2.739", "Si 2.739 -2.739 0.003"]}, "lattice_strain": {"method": "r²SCAN in VASP 6.6.1 (our patched build): the doped cell's stress, less the undoped cell's and corrected for the plane waves' cutoff and the forces left on its atoms, over the host's stiffness. This is the strain that would free the cell, to first order, averaged over the dopant's orientations. It includes the free carriers' own effect. The bands below are at the undoped lattice, and the gap's further change is the undoped host's under this strain, in r²SCAN.", "known_error": "Against measured lattices, for 17 dopants in Si, Ge, diamond, GaAs, GaSb and two oxides, the median error in the strain over the dopants' density was 0.25 Å³, or 9%, with every sign right, which passed our check. In those oxides, Nb's in SrTiO₃ was 1% too large, and Sn's in In₂O₃ 37% too small. It has no layered host.", "mean_linear_strain_percent": 0.127, "linear_strain_over_the_dopants'_density_ang3": 3.28, "gap's_further_change_eV": 0.006}, "bands": {"method": "Each method is a self-consistent run in VASP 6.6.1 (our patched build) on the structure above, with a Gaussian smearing of 0.08 eV and no spin–orbit coupling. Our own script unfolds its orbitals by projecting them on the host's Bloch states. A doped cell's band edge is where most of the weight of the host's edge state has gone, so the dopant's own states may lie in the gap beyond it. Where the dopant splits degenerate states, an edge or valley is the mean of those that fold onto one k-point of the cell. Changes are from the same cell with no dopant, and an edge's own shift is against the mean potential at the cores of the host's atoms beyond the dopant's neighbours. A share on an atom is that of the weight within all the atoms' spheres. Carriers count as free where over half of their orbital (or 35%, if that gives a whole number of them) lies on the host's few states nearest the edge, or nearly all on its nearest dozen, and the edge itself holds some. Two filled orbitals that share one such state evenly count as one. The plane waves reach 330 eV, with the PAW files Cd_GW and Si_GW. Levels are from the doped cell's valence edge, and their ranges are over the k-points that were run. The dopant's own are the states with over a quarter of their weight on it, within the energies that were looked at. For these levels, an edge that isn't well defined is taken as the undoped cell's, aligned by the potential at the cores, or, in a cell with no free carriers or partly filled band, as its lowest empty level, if that is higher.", "known_error": "Which of a dopant's carriers are bound, and its own levels, weren't checked against measurements, and one dopant in a cell can't be a mixture of charge states. Mo on 6.25% of In₂O₃'s In sites has no free electrons here in HSE06, though measured Mo-doped films have 2 to 5×10²⁰ cm⁻³. In our tests on F in ZnO and Al in Si, a cutoff of 620 eV with finer grids moved the meta-GGAs' change of gap, Fermi level and mass by at most 1%. For Al in 54 atoms of Si, a finer k-mesh moved HSE06's by 3%, 1% and under 1%. The array's shape matters. For 147 dopants in two shapes of cell, scaled to one concentration, r²SCAN's change of gap differed by a median of 0.012 eV (28% of it), and for one in ten by over 0.04 eV, or more than its own size.", "r²SCAN, a meta-GGA": {"k_mesh": "5×5×5, through Γ", "spin": "It was started with a moment, and the array's moments are all parallel. An edge's level is the two spins' mean.", "outcome": "The dopant mixes so strongly with the host's valence band that its holes are neither clearly free nor clearly bound, so they are given no number, Fermi level or mass.", "moment_bohr_magnetons": {"cell": 1.66, "in_the_dopant's_sphere": 0.14, "in_its_neighbours'": 0.29}, "undoped_gap_eV": 0.779, "conduction_edge": {"shift_eV": 0.035, "weight_kept_percent": 98, "on_the_dopant_percent": 0.6, "minority_spin_over_majority_eV": 0.008}, "valence_edge": {"note": "It isn't well defined, since the dopant spreads its weight over levels that lie well apart.", "split_in_the_majority_spin_between": [{"shift_eV": -0.263, "weight_percent": 39}, {"shift_eV": 0.24, "weight_percent": 59}]}, "impurity_bands_in_the_gap": [{"spin": "majority", "mean_eV": 0.1, "range_eV": [0.04, 0.24], "filled_percent": 89, "on_the_dopant_percent": 13, "on_its_neighbours_percent": 23, "can_hold_electrons": 1}, {"spin": "minority", "mean_eV": 0.31, "range_eV": [0.16, 0.47], "filled_percent": 13, "on_the_dopant_percent": 18, "on_its_neighbours_percent": 28, "can_hold_electrons": 2}], "energies_looked_at_eV": [-1.4, 2.7]}, "TASK, a meta-GGA made for band gaps": {"k_mesh": "5×5×5, through Γ", "spin": "It was started with a moment, and the array's moments are all parallel. An edge's level is the two spins' mean.", "outcome": "The dopant mixes so strongly with the host's valence band that its holes are neither clearly free nor clearly bound, so they are given no number, Fermi level or mass.", "moment_bohr_magnetons": {"cell": 1.71, "in_the_dopant's_sphere": 0.16, "in_its_neighbours'": 0.32}, "undoped_gap_eV": 1.024, "conduction_edge": {"shift_eV": 0.036, "weight_kept_percent": 98, "on_the_dopant_percent": 0.6, "minority_spin_over_majority_eV": 0.01}, "valence_edge": {"note": "It isn't well defined, since the dopant spreads its weight over levels that lie well apart.", "split_in_the_minority_spin_between": [{"shift_eV": -0.21, "weight_percent": 59}, {"shift_eV": 0.484, "weight_percent": 39}]}, "impurity_bands_in_the_gap": [{"spin": "majority", "mean_eV": 0.09, "range_eV": [0.02, 0.25], "filled_percent": 90, "on_the_dopant_percent": 14, "on_its_neighbours_percent": 22, "can_hold_electrons": 1}, {"spin": "minority", "mean_eV": 0.31, "range_eV": [0.17, 0.48], "filled_percent": 12, "on_the_dopant_percent": 18, "on_its_neighbours_percent": 29, "can_hold_electrons": 2}], "energies_looked_at_eV": [-1.4, 3.0]}, "LAK, a meta-GGA made for gaps and bonding": {"k_mesh": "5×5×5, through Γ", "spin": "It was started with a moment, and the array's moments are all parallel. An edge's level is the two spins' mean.", "outcome": "The dopant mixes so strongly with the host's valence band that its holes are neither clearly free nor clearly bound, so they are given no number, Fermi level or mass.", "moment_bohr_magnetons": {"cell": 1.97, "in_the_dopant's_sphere": 0.19, "in_its_neighbours'": 0.38}, "undoped_gap_eV": 1.136, "conduction_edge": {"shift_eV": 0.033, "weight_kept_percent": 98, "on_the_dopant_percent": 0.6, "minority_spin_over_majority_eV": 0.009}, "valence_edge": {"note": "It isn't well defined, since the dopant spreads its weight over levels that lie well apart.", "split_in_the_majority_spin_between": [{"shift_eV": -0.26, "weight_percent": 39}, {"shift_eV": 0.242, "weight_percent": 59}]}, "impurity_bands_in_the_gap": [{"spin": "minority", "mean_eV": 0.08, "range_eV": [-0.04, 0.57], "filled_percent": 90, "on_the_dopant_percent": 21, "on_its_neighbours_percent": 35, "can_hold_electrons": 1}, {"spin": "majority", "mean_eV": 0.11, "range_eV": [0.05, 0.24], "filled_percent": 99, "on_the_dopant_percent": 14, "on_its_neighbours_percent": 24, "can_hold_electrons": 1}, {"spin": "minority", "mean_eV": 0.43, "range_eV": [0.3, 0.57], "filled_percent": 6, "on_the_dopant_percent": 19, "on_its_neighbours_percent": 31, "can_hold_electrons": 2}], "energies_looked_at_eV": [-1.4, 3.0]}, "no_result": {"HSE06": "It wasn't run in this cell."}}, "run_times": ["PBEsol relaxation of a doped cell in VASP, 6 runs (64 atoms): 185 to 262 s each on 8 vCPUs (AMD EPYC).", "r²SCAN relaxation of a doped cell in VASP (64 atoms): 485 s on 16 vCPUs (Intel Xeon).", "r²SCAN relaxation of a doped cell in VASP, 2 runs (64 to 128 atoms): 1,355 to 1,397 s each on 32 vCPUs (AMD EPYC, Intel Xeon).", "r²SCAN stress of the doped cell in VASP (128 atoms): 6,901 s on 32 vCPUs (AMD EPYC).", "r²SCAN stress of the undoped cell in VASP (128 atoms): 2,045 s on 32 vCPUs (AMD EPYC).", "r²SCAN bands of the doped cell in VASP (128 atoms): 3,206 s on 32 vCPUs (Intel Xeon).", "r²SCAN bands of the undoped cell in VASP (128 atoms): 2,021 s on 32 vCPUs (AMD EPYC).", "TASK bands of the doped cell in VASP (128 atoms): 2,979 s on 32 vCPUs (Intel Xeon).", "TASK bands of the undoped cell in VASP (128 atoms): 1,508 s on 32 vCPUs (AMD EPYC).", "LAK bands of the doped cell in VASP (128 atoms): 4,048 s on 32 vCPUs (AMD EPYC).", "LAK bands of the undoped cell in VASP (128 atoms): 982 s on 32 vCPUs (AMD EPYC)."]}